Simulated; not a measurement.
{"material": "amorphous Ge₂₇Te₇₃", "family": "selector and phase-change alloys", "design": {"base": "Te", "second": "Ge", "second_percent": 27, "third": null, "third_percent": 0, "fourth": null, "fourth_percent": 0}, "nominal_atomic_percent": {"Ge": 27.0, "Te": 73.0}, "method": "One cell of this glass, which learned potentials quenched from the melt and DFT then relaxed. One cell's values scatter about the glass's. The melts were cooled under a load, which was chosen to bring six trial glasses near their measured densities. So fast a quench leaves more disorder than a real glass has, and the composition may really crystallise or unmix. VASP then calculated the cells in r²SCAN+rVV10 at one k-point, without spin. A cell counts as relaxed if no force is over 0.15 eV/Å. A learned potential proposes how the ions follow a strain or a field, and directions in which it slides are pinned. That can leave one cell's modulus a fifth too high. The moduli are Voigt's averages, an upper bound. Neighbours are counted within 0.4 Å of the sum of their covalent radii but not across four-membered rings, and their means are over the atoms. The mean bond length averages each kind of bond's median. The formation energy is from the elements' crystals and molecules, whose runs had their own cutoff and k-meshes, with no correction. The electrons' responses are plain r²SCAN's. The spectrum is of independent electrons on a finer mesh, with the empty bands raised by HSE06's shift. Tauc's line is fitted where α is 100,000 to 400,000 per cm. The index is at 1550 nm, from that spectrum alone. The index leaves out the defects' absorption, below the Tauc gap or under 0.25 eV in r²SCAN. A nearly gapless cell's index can be a fifth from the others'.", "check_against_measurements": {"summary": "Against measurements on chalcogenide films and glasses, this method's mean error, and its root-mean-square error in a change, were: density 3% low and 4% (32 cases, and 1 with no value); Young's modulus 14% low and 20% (32 cases); index 7% high and 11% (18 cases); dielectric constant κ 4% high and 24% (8 cases, and 2 with no value); Tauc gap 22% low and 29% (27 cases). Over amorphous materials of all sorts, they were 1% high and 2% for 50 bond lengths, and 1% high and 13% for 53 coordination numbers. Between like materials the Tauc gap did no better than predicting no change. There were too few cases to judge dielectric constant κ. No formation energy or thermal conductivity was compared.", "properties": {"density": {"bar": "met", "least_change_taken_as_resolved": "10%"}, "Young's modulus": {"bar": "missed, with an error in a change of 20%, against a bar of 13% and 44% for predicting no change", "least_change_taken_as_resolved": "22%"}, "refractive index": {"bar": "missed, with an error in a change of 11%, against a bar of 3.5% and 22% for predicting no change", "least_change_taken_as_resolved": "13%"}, "mean bond length": {"bar": "missed, with an error in a change of 2.7% among films, against a bar of 2% and 22% for predicting no change", "least_change_taken_as_resolved": "4%"}, "mean coordination number": {"bar": "missed, with an error in a change of 13% (15% among films), against a bar of 10% and 69% for predicting no change", "least_change_taken_as_resolved": "17%"}}, "failed": {"Tauc gap, between like materials": "an error in a change of 29%, against a bar of 9% and 24% for predicting no change"}}, "atoms_in_the_cell": {"Ge": 27, "Te": 73}, "density_g_per_cm3": 5.527, "mean_coordination": 2.62, "mean_bond_length_angstrom": 2.717, "formation_energy_ev_per_atom": 0.078, "failures": ["It gave no elastic constants. The learned potential, which proposes the ions' moves, kept sliding into other minima."], "structure_from_the_learned_potential": {"cubic_cell_side_angstrom": 14.797, "positions_angstrom": {"Ge": [[2.442, 11.477, 9.085], [14.011, 9.069, 8.487], [4.29, 5.57, 2.883], [4.403, 12.21, 1.27], [8.495, 10.765, 0.331], [7.945, 13.817, 6.523], [6.71, 14.452, 13.344], [4.009, 1.982, 2.64], [12.785, 0.647, 4.285], [10.26, 4.411, 12.917], [2.917, 14.718, 13.766], [4.434, 13.936, 7.324], [0.887, 5.65, 9.271], [10.182, 0.851, 11.539], [13.842, 5.828, 2.314], [0.509, 13.029, 6.335], [14.195, 3.116, 6.834], [14.453, 9.515, 1.052], [0.726, 14.585, 2.052], [3.778, 3.342, 13.828], [1.487, 7.508, 3.758], [6.939, 2.026, 12.473], [3.624, 5.668, 12.872], [5.698, 3.497, 5.792], [10.208, 12.999, 3.155], [11.98, 7.865, 4.837], [6.609, 5.52, 13.904]], "Te": [[7.905, 8.076, 9.399], [14.217, 6.218, 4.933], [5.09, 12.676, 12.192], [1.281, 6.39, 11.831], [3.188, 10.974, 6.663], [10.068, 9.35, 12.836], [7.881, 0.12, 10.672], [12.486, 7.743, 1.163], [1.653, 8.678, 14.362], [3.044, 13.872, 9.819], [10.84, 4.011, 5.199], [13.367, 13.87, 8.019], [6.68, 12.426, 8.342], [10.702, 12.096, 9.549], [0.834, 10.0, 3.334], [6.72, 1.836, 3.928], [8.347, 1.48, 7.351], [13.268, 11.759, 0.304], [1.583, 5.967, 1.6], [8.71, 8.907, 3.037], [0.614, 1.757, 8.828], [13.431, 0.678, 13.852], [10.889, 0.634, 2.529], [10.116, 12.592, 5.732], [6.983, 5.697, 7.837], [10.729, 6.481, 6.848], [6.001, 3.327, 0.476], [5.623, 1.724, 7.955], [1.357, 7.74, 7.705], [12.803, 9.861, 12.371], [1.196, 10.55, 12.348], [11.831, 13.636, 11.678], [13.926, 13.109, 3.99], [4.778, 7.197, 14.743], [9.409, 4.522, 10.448], [13.014, 3.495, 1.453], [2.862, 14.476, 3.679], [1.798, 0.63, 6.176], [0.662, 14.542, 12.06], [5.611, 10.786, 14.172], [7.827, 12.949, 2.057], [12.797, 9.933, 6.35], [7.786, 7.12, 5.292], [11.321, 2.604, 9.997], [1.927, 2.18, 0.485], [12.775, 5.107, 13.183], [9.7, 9.182, 7.605], [8.657, 11.016, 11.068], [13.194, 5.05, 8.565], [6.004, 14.039, 4.785], [11.14, 10.78, 2.013], [3.398, 9.696, 10.714], [14.54, 2.436, 3.597], [10.075, 4.69, 2.678], [5.401, 9.555, 8.028], [2.522, 3.809, 8.423], [1.896, 12.515, 0.543], [9.024, 13.343, 14.246], [7.004, 10.67, 4.325], [3.222, 3.716, 4.653], [4.486, 10.333, 3.174], [9.88, 2.016, 13.904], [5.802, 5.501, 11.402], [4.235, 1.776, 11.812], [5.235, 14.682, 0.865], [12.053, 1.267, 6.747], [14.267, 2.855, 12.336], [14.646, 11.427, 9.524], [3.904, 7.494, 4.741], [9.062, 6.154, 14.465], [12.835, 7.789, 10.437], [7.095, 5.266, 3.304], [4.407, 6.744, 8.381]]}}, "structure_relaxed_by_dft": {"cubic_cell_side_angstrom": 15.018, "positions_angstrom": {"Ge": [[2.406, 11.751, 9.358], [14.261, 9.373, 8.666], [4.324, 5.882, 2.874], [4.588, 12.343, 1.441], [8.598, 10.952, 0.361], [8.149, 14.201, 6.505], [6.662, 14.679, 13.654], [4.02, 2.117, 2.511], [13.121, 0.678, 4.265], [10.345, 4.4, 13.004], [2.922, 14.863, 13.971], [4.637, 14.196, 7.458], [0.885, 5.75, 9.359], [10.225, 0.756, 11.628], [14.054, 5.937, 2.409], [0.708, 13.413, 6.442], [14.639, 3.155, 6.96], [14.731, 9.597, 1.213], [0.801, 14.667, 2.061], [3.838, 3.3, 13.904], [1.46, 7.614, 4.1], [7.007, 1.942, 12.54], [3.683, 5.606, 12.867], [5.831, 3.638, 5.725], [10.427, 13.213, 3.19], [12.19, 8.163, 5.11], [6.652, 5.582, 14.006]], "Te": [[7.917, 8.152, 9.532], [14.158, 6.186, 5.08], [5.235, 12.742, 12.438], [1.307, 6.384, 11.93], [3.007, 11.045, 6.907], [10.021, 9.335, 12.862], [7.91, 0.064, 10.768], [12.692, 7.885, 1.321], [1.49, 8.629, 14.562], [3.268, 14.095, 10.039], [11.385, 4.459, 5.598], [13.705, 14.135, 8.12], [6.864, 12.662, 8.168], [10.792, 12.226, 9.678], [1.007, 10.159, 3.402], [6.825, 1.921, 3.858], [8.445, 1.645, 7.423], [13.52, 11.794, 0.408], [1.585, 6.179, 1.778], [9.057, 9.059, 3.384], [0.733, 1.713, 8.958], [13.416, 0.612, 14.012], [11.208, 0.583, 2.491], [10.317, 12.861, 5.783], [6.952, 5.823, 7.935], [11.169, 7.087, 7.39], [5.973, 3.463, 0.443], [5.718, 1.771, 7.96], [1.321, 7.895, 7.869], [12.781, 9.829, 12.559], [0.989, 10.57, 12.571], [11.909, 13.772, 11.789], [14.254, 13.333, 4.132], [4.747, 7.311, 14.612], [9.57, 4.442, 10.49], [13.382, 3.605, 1.387], [2.948, 14.828, 3.69], [1.864, 0.844, 6.209], [0.556, 14.741, 12.377], [5.848, 10.944, 14.491], [8.007, 13.122, 2.098], [13.239, 10.257, 6.454], [7.967, 7.179, 5.438], [11.464, 2.489, 10.122], [1.989, 2.18, 0.36], [12.835, 5.039, 13.372], [9.357, 9.307, 7.476], [8.701, 11.065, 11.048], [13.472, 4.941, 8.844], [6.176, 14.42, 4.785], [11.462, 10.954, 2.247], [3.266, 9.858, 10.936], [14.844, 2.466, 3.502], [10.122, 4.801, 3.322], [5.123, 9.611, 8.184], [2.488, 3.926, 8.414], [2.047, 12.674, 0.576], [9.034, 13.489, 14.425], [7.193, 10.806, 4.476], [3.351, 3.93, 4.555], [4.681, 10.328, 3.338], [9.987, 1.988, 13.982], [5.941, 5.421, 11.459], [4.346, 1.778, 11.844], [5.304, 14.853, 0.931], [12.403, 1.321, 6.73], [14.408, 2.73, 12.537], [14.805, 11.733, 9.787], [4.077, 7.667, 4.82], [9.147, 6.053, 14.666], [13.043, 7.923, 10.528], [7.019, 5.428, 3.365], [4.315, 6.842, 8.492]]}}, "run_times": ["melt and quench on a learned NEP in LAMMPS, and an anneal on PET-MAD-S 1.6, 6 runs (100 atoms): 964 to 1,213 s each on 4 vCPUs (AMD EPYC).", "r²SCAN+rVV10 relaxation in VASP, 6 runs (100 atoms): 458 to 2,765 s each on 16 vCPUs (AMD EPYC, Intel Xeon).", "r²SCAN response to a field in VASP, 2 runs (100 atoms): 1,487 to 1,848 s each on 16 vCPUs (Intel Xeon).", "r²SCAN+rVV10 force constants in VASP, 2 runs (100 atoms): 672 to 897 s each on 16 vCPUs (AMD EPYC).", "r²SCAN+rVV10 elastic constants in VASP, 5 runs (100 atoms): 918 to 1,917 s each on 16 vCPUs (AMD EPYC, Intel Xeon).", "HSE06 levels in VASP, 4 runs (100 atoms): 189 to 236 s each on 16 vCPUs (AMD EPYC, Intel Xeon).", "r²SCAN optical spectrum in VASP, 4 runs (100 atoms): 505 to 1,231 s each on 16 vCPUs (AMD EPYC, Intel Xeon).", "r²SCAN response to a field in VASP, with no result, 2 runs: 80 to 84 s each on 16 vCPUs (AMD EPYC, Intel Xeon).", "r²SCAN+rVV10 elastic constants in VASP, with no result: 212 s on 16 vCPUs (Intel Xeon)."]}